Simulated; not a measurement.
{"formula": "PdAuGa2", "space_group": "C2/m", "property": "Mössbauer parameters", "of": {"nucleus": "197Au"}, "method": {"name": "r²SCAN", "program": "dft", "known_error": "Those of linear gold(I) were 11 to 38% too small, and those of square-planar gold(III) up to 1.9 mm/s off, most of all where the measured one is near zero."}, "notes": ["Spin–orbit coupling is left out, which can move the gradients at and beside Au. In our tests it moved some heavy elements' by next to nothing, and Bi's in Bi₂Se₃ by over half.", "The line was fitted to shifts from −1.47 to +2.45 mm/s, so one outside that range may be further off."], "values": {"sites": {"Au": {"isomer_shift_mm_per_s": null, "quadrupole_splitting_mm_per_s": -3.66, "Vzz_1e21_V_per_m2": -31.9, "asymmetry": 0.72, "Vzz_axis": "along c (towards a neighbouring Pd)"}}}, "structure": {"cell": {"a": 6.222, "b": 4.139, "c": 5.447, "beta": 90.6}, "sites": [["Pd", "2a", 0, 0, 0], ["Au", "2c", 0, 0, 0.5], ["Ga", "4i", 0.3669, 0, 0.2344]], "relaxed_in": "r²SCAN", "starting_structure": "a calculated one from the Alexandria database"}, "ground_state": {"method": "r²SCAN", "program": "dft", "energy_above_hull_meV_per_atom": 69, "magnetic_order": "none"}, "notes_on_the_results": {"notes": ["The parameters are for atoms at rest. Velocities are for the γ ray of 77.3 keV. The splitting has the sign of eQVzz, for the ground level's tabulated quadrupole moment Q of +547 mb (Stone, IAEA, INDC(NDS)-0833, 2021).", "At Au the isomer shift comes out as +3.60 mm/s.", "By Löwdin's projections in the DFT code, Au's d orbitals hold 9.55 electrons, and dxy + dx²−y² − (dxz + dyz)/2 − dz² is +0.05, with z along the axis of Vzz. These counts move charge from anions to cations, so they compare only between sites with like neighbours, and to about 0.03 electron. A positive imbalance makes Vzz more positive, but uneven p orbitals, which aren't counted, often outweigh it.", "The isomer shift is against a source in Pt, from the density at the nucleus by a straight line that is fitted to the measured shifts of 12 sites. It misses those by nearly a fifth of their range, so the shift isn't given as a value."]}, "run_times": {"this_property": ["r²SCAN single point with electric field gradients (4 atoms, 14,256 k-points): 38 s on 16 vCPUs (Intel Xeon).", "r²SCAN single point with electric field gradients on a coarser k-mesh as a check (4 atoms, 6,144 k-points): 43 s on 4 vCPUs (Intel Xeon).", "r²SCAN single point (4 atoms, 3,072 k-points): 19 s on 16 vCPUs (AMD EPYC).", "Together these used 18 vCPU-minutes."]}}